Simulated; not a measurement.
{"formula": "ZnInGeAs3", "space_group": "Cm", "property": "point defect", "of": {"defect": "O on As's site", "site": ["As", "2a", 0.8328, 0, 0.5982]}, "method": {"name": "HSE06 supercell at one k-point, with the atoms held where r²SCAN+rVV10 left them after a search in PBEsol, and corrected for its size", "program": "VASP 6.6.1, with our DFT code for the band gap and the permittivities, and pydefect 0.10.1 for the correction", "known_error": "Twenty donors' levels were 0.13 eV from measured ones on average, but the eight deeper than 0.1 eV were 0.3 off and the worst 1.2; those tests had no host whose gap r²SCAN closes."}, "notes": ["A shallow level's depth isn't the hybrid's own, since the model takes its mass and permittivity from the study in r²SCAN."], "caution": "Some of these results are doubtful; see the notes after them.", "structure": {"cell": {"a": 13.531, "b": 4.082, "c": 5.804, "beta": 115.29}, "sites": [["Zn", "2a", 0, 0, 0], ["In", "2a", 0.3321, 0, 0.3172], ["Ge", "2a", 0.662, 0, 0.6373], ["As", "2a", 0.1545, 0, 0.8793], ["As", "2a", 0.5065, 0, 0.229], ["As", "2a", 0.8328, 0, 0.5982]], "relaxed_in": "r²SCAN+rVV10", "starting_structure": "a calculated one from the Alexandria database"}, "values": {"host_band_gap_eV": 0.3, "stable_charges": [1, 0], "transition_levels": [{"charges": "+1/0", "above_valence_band_eV": 0.3, "below_conduction_band_eV": 0.0, "kind": "shallow donor"}]}, "ground_state": {"method": "r²SCAN+rVV10", "program": "our DFT code", "energy_above_hull_meV_per_atom": 26, "magnetic_order": "none"}, "notes_on_the_results": {"notes": ["Charges from +1 to −1 were calculated, in a supercell of 48 atoms whose images lie 10.0 Å apart. There, at one mean-value k-point, away from Γ, VASP relaxed 13 defect structures with PBEsol, and then, with r²SCAN+rVV10, the best at each charge that the defect held. A relaxation stops, often at its first step in the second functional, once it is predicted to gain under 4 meV more in the first or 8 meV in the second, and that gain is counted. One that runs out of steps may have up to 50 meV left. The size correction (after Kumagai and Oba) uses a static permittivity of 14.4 to 15.1 by axis, from our DFT code's perturbation theory with r²SCAN. That functional gives this crystal next to no gap, so the permittivity is a rough one, from a coarse k-mesh that avoids the points of high symmetry. Of three sites it is on the one that is lowest at a charge of +1, by 0.06 and 0.94 eV in PBEsol. Its other charges were started only there, and on another site its levels may differ.", "VASP then ran HSE06 on three of the defect's structures and on the perfect cell, with the atoms held. Those are the states that were stable in r²SCAN or might become so, and the hybrid hasn't tested any other charge. The valence-band top is the perfect cell's highest level, moved by r²SCAN's step from its k-point to the true top, and the gap of 0.3 eV is HSE06's by our DFT code.", "As the Fermi level rises through the gap, the defect's charge goes from +1 to 0. (+1/0) is shallow: no deeper state of its electron was found, and a hydrogen-like model with a calculated band mass of 0.069 free-electron masses binds it by under 0.01 eV. No negative state was found to be stable in the gap (though the crossing (+1/−1) lies only 0.19 eV inside the conduction band).", "Counting from the valence-band top, the study from r²SCAN+rVV10's energies, in the same gap, has (+1/0) shallow, under 0.01 eV from the conduction-band bottom by a hydrogen-like model.", "At a charge of +1, it has 1 Ge at 1.96 Å, 2 In at 2.34 Å and 1 Zn at 2.41 Å, where As had 1 Ge at 2.42 Å, 1 Zn at 2.46 Å and 2 In at 2.61 Å, and lies 0.3 Å off the site.", "With so narrow a gap in r²SCAN the bands are far from parabolic, so the band mass is rough, and so is a shallow level's depth. Only the nearest neighbours are listed, so longer bonds may be left out.", "In r²SCAN+rVV10 the crystal's bands meet or nearly do, so its step to the valence-band top is rough.", "The remaining notes are on the crystal's structure and ground state.", "The ground state's bands, in r²SCAN+rVV10, touch or overlap only slightly, and that functional can close a real gap."]}, "run_times": {"this_property": ["Our DFT code, r²SCAN single point, 2 runs (6 atoms): 9 s (64 k-points) and 33 s (576 k-points) on 4 vCPUs.", "Our DFT code, r²SCAN single point with band energies, 2 runs (6 atoms, 320 k-points): 16 s (bands at 414 k-points) and 26 s (bands at 1,353 k-points) on 16 vCPUs (AMD EPYC).", "Our DFT code, r²SCAN single point with band energies, 2 runs (6 atoms): 9 s (135 k-points, bands at 4 k-points) and 12 s (320 k-points, bands at 15 k-points) on 4 vCPUs (AMD EPYC).", "Our DFT code, HSE06 single point with band energies, 4 runs (6 atoms, 135 k-points): from 96 s (bands at 4 k-points) to 2.7 min (bands at 6 k-points) on 16 vCPUs (AMD EPYC), summing to 9.1 min.", "Our DFT code, r²SCAN DFPT permittivity and Born charges with their ground state (6 atoms, 72 k-points): 81 s on 16 vCPUs (AMD EPYC).", "Our DFT code, r²SCAN DFPT Γ-point phonons with their ground state (6 atoms, 72 k-points): 6.0 min on 16 vCPUs (AMD EPYC).", "pydefect, finite-size charge corrections, 14 runs: 1 to 3 s each on 4 vCPUs, summing to 29 s.", "Its runs, timed or not, include those on the perfect crystal, and the semilocal search for the defect's structures."]}}